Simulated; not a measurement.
{"formula": "ScPd7Sb2", "space_group": "I4/mmm", "property": "relaxed structure and formation energy", "method": {"name": "r²SCAN", "program": "dft", "known_error": "On compounds other than oxides and halides in our tests, it missed measured formation enthalpies by 0.06 eV per atom and volumes by 1.6% on average. Its competing phases and elements may have used any of our builds. Put on one zero, their energies agreed within 0.13 meV per atom in nine of ten, but about one magnetic run in fifty ended in another state."}, "notes": ["A learned potential took the relaxation's first steps, and DFT finished it. No distortion of lower symmetry was looked for, except any that an order of spins or orbitals brings, so the crystal may be unstable against one.", "The values with spin–orbit coupling rest on a further run, with no atom moved. All the others leave it out.", "The hull is built from a list of measured and predicted phases of these elements, in the same method. Most of those were relaxed by a learned potential and then loosely by DFT, which in a few left the potential's cell as it was.", "In our tests the cohesive energies of 22 transition metals missed by 0.4 eV per atom on average, and a compound carries its elements' errors in proportion.", "The states at the Fermi level are averaged over about 0.1 eV.", "A label such as Pd1 counts that element's sites, in the structure's order.", "The formation energy is relative to hcp Sc (ferromagnetic in r²SCAN, unlike the real metal; the moments lower that metal by about 40 meV per Sc atom), fcc Pd (ferromagnetic in r²SCAN, unlike the real metal; the moments lower that metal by about 10 meV per Pd atom) and rhombohedral Sb.", "Our list of phases has no other structure of this formula, so none was compared."], "values": {"formation_energy_eV_per_atom": -0.605, "energy_above_hull_meV_per_atom": 33, "cohesive_energy_eV_per_atom": 4.39, "band_gap_eV": 0.0, "states_at_fermi_level_per_eV_per_atom": 0.28, "unenhanced_sommerfeld_coefficient_mJ_per_K2_per_mol_of_atoms": 0.67, "density_g_per_cm3": 9.64, "volume_Å3_per_atom": 17.8, "magnetic_order": "none", "formation_energy_with_spin_orbit_eV_per_atom": -0.598, "band_gap_with_spin_orbit_eV": 0.0, "states_at_fermi_level_with_spin_orbit_per_eV_per_atom": 0.29, "dimensions_of_bonding": 3, "is_polar": false, "nearest_neighbours_Å": {"Pd–Sb": 2.66, "Pd–Pd": 2.81, "Sc–Pd": 2.81}, "neighbours": {"Sc": "12 Pd (8 at 2.81 and 4 at 2.83 Å) [cuboctahedron]", "Pd1": "8 Pd at 2.81 Å and 4 Sc at 2.83 Å [cuboctahedron]", "Pd2": "4 Sb at 2.70 Å and 4 Pd at 2.83 Å", "Pd3": "2 Sb at 2.66 Å, 2 Sc at 2.81 Å and 6 Pd (2 at 2.81 and 4 at 2.83 Å)", "Sb": "8 Pd (4 at 2.66 and 4 at 2.70 Å) [distorted cube]"}, "lowest_mixture_of_other_formulas": [{"formula": "ScPd5Sb", "space_group": "P4/mmm", "share_of_atoms": 0.583, "formation_energy_eV_per_atom": -0.713, "structure_is_from": "OQMD"}, {"formula": "Pd8Sb3", "space_group": "R-3c", "share_of_atoms": 0.367, "formation_energy_eV_per_atom": -0.45, "structure_is_from": "the Materials Project"}, {"formula": "ScPdSb", "space_group": "F-43m", "share_of_atoms": 0.05, "formation_energy_eV_per_atom": -1.141, "structure_is_from": "the Materials Project"}], "energy_above_that_mixture_meV_per_atom": 33}, "structure": {"cell": {"a": 4.007, "c": 22.174}, "sites": [["Sc", "2a", 0, 0, 0], ["Pd", "2b", 0, 0, 0.5], ["Pd", "4d", 0, 0.5, 0.25], ["Pd", "8g", 0, 0.5, 0.0891], ["Sb", "4e", 0, 0, 0.3319]], "relaxed_in": "r²SCAN", "before_relaxation": {"source": "a calculated one from the Alexandria database", "space_group": "I4/mmm", "cell": {"a": 4.063, "c": 22.117}, "sites": [["Sc", "2a", 0, 0, 0], ["Pd", "2b", 0, 0, 0.5], ["Pd", "4d", 0, 0.5, 0.25], ["Pd", "8g", 0, 0.5, 0.0897], ["Sb", "4e", 0, 0, 0.3316]]}}, "notes_on_the_results": {"notes": ["No lower state came from starting with parallel or opposed spins."]}, "run_times": {"relaxation_and_ground_state": ["The learned potential PET-MAD, first guess at the structure, which DFT may not use (10 atoms): 10 s on 4 vCPUs (Intel Xeon).", "r²SCAN single point, 8 runs (10 atoms): from 10 s (243 k-points, light settings) to 22 s (243 k-points, spin-polarised, light settings) on 4 vCPUs, summing to 2.0 min.", "r²SCAN single point, 3 runs (20 atoms, 100 k-points, spin-polarised, light settings): 13 to 21 s each on 16 vCPUs (AMD EPYC), summing to 55 s.", "r²SCAN relaxation (10 atoms, 243 k-points, 5 steps): 8 s on 16 vCPUs (AMD EPYC).", "r²SCAN single point with band energies (10 atoms, 256 k-points, bands at 119 k-points): 13 s on 16 vCPUs (AMD EPYC).", "r²SCAN single point with density of states (10 atoms, 147 k-points, 1,176-point k-mesh for the density of states): 24 s on 4 vCPUs (AMD EPYC).", "r²SCAN+SOC single point with density of states (10 atoms, 147 k-points, 1,176-point k-mesh for the density of states): 25 s on 16 vCPUs (AMD EPYC).", "Together these used 37 vCPU-minutes."]}}